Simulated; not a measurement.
{"formula": "Ac3Al2CrO9", "space_group": "P-3m1", "property": "refractive index and optical absorption", "method": {"name": "r²SCAN+U by independent particles, moved to HSE06's gap, without excitons, local fields, phonons or spin–orbit coupling", "program": "dft", "known_error": "We have no test on magnets, and in our tests on 54 other crystals with direct gaps over 1.2 eV, it missed the refractive index measured below the gap by 3% on average."}, "notes": ["In a magnet one shift for all transitions is crude, and those within an ion's own shell, which colour many such crystals, are missing.", "The onsets share the error of HSE06's gap. In our tests on 44 magnetic insulators of 3d metals, HSE06 missed the measured gap, mostly an edge of absorption, by 0.7 eV on average, and was usually too wide.", "The remaining notes are on the crystal's structure and ground state.", "In our tests on oxides, the gap in r²SCAN with a U missed measured ones by 0.5 eV on average, and was about as often too wide as too narrow.", "r²SCAN+U can choose the wrong magnetic order, or give one to a crystal that really has none."], "structure": {"cell": {"a": 5.498, "c": 6.737}, "sites": [["Al", "2d", "1/3", "2/3", 0.3375], ["Cr", "1a", 0, 0, 0], ["Ac", "1b", 0, 0, 0.5], ["Ac", "2d", "1/3", "2/3", 0.8344], ["O", "3f", 0.5, 0, 0.5], ["O", "6i", 0.17, 0.83, 0.1712]], "relaxed_in": "r²SCAN+U (U = 1 eV on Cr)", "starting_structure": "a calculated one from the Alexandria database"}, "values": {"refractive_index_at_long_wavelengths": 2.01, "electronic_permittivity": 4.05, "refractive_index_at_589_nm": 2.04, "birefringence_at_long_wavelengths": 0.001, "birefringence_at_589_nm": 0.001, "abbe_number": 55, "onset_of_direct_absorption_at_1_per_μm_eV": 5.44, "onset_above_band_gap_eV": 0.6, "onset_of_direct_absorption_at_10_per_μm_eV": 6.5, "direct_absorption_at_589_nm_per_μm": 0, "efficiency_of_an_ideal_solar_cell_0.5_μm_thick_by_direct_absorption_percent": 0.0}, "ground_state": {"method": "r²SCAN+U", "program": "dft", "energy_above_hull_meV_per_atom": 0, "magnetic_order": "antiferromagnetic"}, "notes_on_the_results": {"notes": ["Every transition is moved up by 1.50 eV, which makes the least direct gap 5.05 eV, as in HSE06. The band gap in HSE06 is 4.84 eV, and without phonons nothing is absorbed between the two.", "The transition across r²SCAN+U's least direct gap is forbidden or nearly so: its Kane energy 2|p|²/m is under 0.01 eV. The first transition at that point whose mean Kane energy is 1 eV or more lies 1.86 eV higher.", "Direct absorption that is under 1 per μm, but can still matter in a thick piece, begins at the least direct gap of 5.05 eV.", "Some polarisation reaches 1 per μm at 5.40 eV, and at 5.90 eV all of them do, a spread of 0.51 eV. By axis, it is first reached at 5.56 eV across c and 5.40 eV along c. In between, the strongest absorption falls back to 0.57 per μm, at 5.76 eV.", "Up to 12 eV, the mean ε₂, smoothed by 0.1 eV, has peaks of 0.37 at 6.0 eV, 1.9 at 7.0 eV, 6.8 at 9.7 eV and 7.3 at 11.4 eV."]}, "run_times": {"this_property": ["HSE06 single point with band energies (30 atoms, 12 k-points, bands at 3 k-points, spin-polarised): 52 s on 32 vCPUs (Intel Xeon).", "r²SCAN+U single point with independent-particle optics, 2 runs (30 atoms, 144 k-points, spin-polarised): 3.4 min (1 k-point for the optics, 131 empty bands) and 76 min (163 empty bands, k·p interpolation between the k-points) on 16 vCPUs (Intel Xeon).", "Together these used 22 vCPU-hours."]}}